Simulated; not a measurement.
{"formula": "MgCdTeSe", "space_group": "R3m", "property": "effective masses", "method": {"name": "r²SCAN+rVV10 without spin–orbit coupling or phonons, as the bare bands' conductivity masses, averaged over each edge's carriers at 300 K", "program": "The DFT code and BoltzTraP2 26.3.1", "known_error": "In our tests against HSE06 with spin–orbit coupling, r²SCAN's mean masses were 8% off for the electrons of 12 semiconductors and 13% off for the holes of nine, which were mostly too light."}, "notes": ["A carrier's mass is the harmonic mean over directions.", "The distance to the next band is the least at one k-point, among the states within 0.1 eV of the edge.", "Spin–orbit coupling on its heavy atoms can change the masses markedly.", "Spin–orbit coupling splits a degenerate valence top, and can make the holes' density-of-states mass lighter.", "The remaining notes are on the crystal's structure and ground state.", "The gap in r²SCAN+rVV10 is typically 20 to 30% too narrow, by our tests.", "With spin–orbit coupling a gap in r²SCAN+rVV10 is usually too narrow, so it needn't be nearer the real one than the gap without."], "structure": {"cell": {"a": 4.409, "c": 21.656}, "sites": [["Mg", "3a", 0, 0, 0], ["Cd", "3a", 0, 0, 0.4864], ["Te", "3a", 0, 0, 0.8709], ["Se", "3a", 0, 0, 0.364]], "relaxed_in": "r²SCAN+rVV10", "starting_structure": "a calculated one from the Alexandria database"}, "values": {"electron_mass_mₑ": 0.17, "electron_masses_by_direction_mₑ": {"in the ab plane": 0.17, "along c": 0.17}, "electron_density_of_states_mass_mₑ": 0.16, "effective_density_of_conduction_states_at_300_K_per_cm3": 1.7e+18, "conduction_bottom_at": "Γ", "distance_to_the_next_conduction_band_eV": 1.38, "hole_mass_mₑ": 0.65, "hole_masses_by_direction_mₑ": {"in the ab plane": 0.45, "along c": 6.3}, "hole_density_of_states_mass_mₑ": 1.7, "effective_density_of_valence_states_at_300_K_per_cm3": 5.5e+19, "valence_top_at": "Γ", "distance_to_the_next_valence_band_eV": 0.0}, "ground_state": {"method": "r²SCAN+rVV10", "program": "dft", "energy_above_hull_meV_per_atom": 72, "magnetic_order": "none"}, "notes_on_the_results": {"notes": ["Two bands meet at the valence top."]}, "run_times": {"this_property": ["r²SCAN+rVV10 single point with band energies, 6 runs (4 atoms, 108 k-points): from 11 s (bands at 58 k-points) to 16 s (bands at 247 k-points) on 4 vCPUs (AMD EPYC), summing to 81 s.", "BoltzTraP2, band interpolation and Boltzmann transport (4 atoms, 3 bands, 555 irreducible k-points): 29 s on 4 vCPUs (AMD EPYC).", "Together these used 7.3 vCPU-minutes."]}}